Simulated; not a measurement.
{"formula": "CaGa2O4", "space_group": "Pnma", "property": "Seebeck coefficient against doping and temperature", "of": {"carriers": "holes"}, "method": {"name": "Boltzmann equation at a constant relaxation time, on r²SCAN's bands with spin–orbit coupling", "program": "The DFT code and BoltzTraP2 26.3.1", "known_error": "In our only tests with gaps over 1 eV in r²SCAN, on three oxides and TiCoSb, whose gaps reach 2.2 eV, it fell short of all 14 measured coefficients, typically by a third. Our checks add no k-points between the lines that a note describes, so a value can occasionally be off by several times what they show, above all where many bands cross near an edge, as in a supercell."}, "notes": ["Each mass is that of one parabolic band with as many holes and the same conductivity or Seebeck coefficient.", "The values without an axis are for grains of all orientations side by side.", "While one sign of carrier conducts, the coefficient depends on how the relaxation time changes with energy, and not on its length. The second set of values has scattering in proportion to the density of states, which in doped crystals missed measurements by more, nearly always falling short, and sometimes had the wrong sign.", "Doping only moves the Fermi level in the static crystal's bands, which is crude at 10²¹ per cm³. Phonon drag and polarons are left out, and whether the crystal can be so doped or so heated isn't calculated.", "The remaining notes are on the crystal's structure and ground state.", "A real form can lie above another if it is made at high pressure or temperature. DFT can also misrank two forms, as r²SCAN puts rutile above anatase, and hcp Co above bcc.", "The gap in r²SCAN is typically 20 to 30% too narrow, by our tests."], "caution": "Some of these results are doubtful; see the notes after them.", "values": {"net_doping_per_cm3": [1e+18, 1e+19, 1e+20, 1e+21], "seebeck_coefficient_microvolt_per_K": {"300 K": [766, 567, 369, 174], "600 K": [838, 640, 442, 246], "900 K": [889, 690, 492, 296]}, "seebeck_coefficient_with_scattering_by_density_of_states_microvolt_per_K": {"300 K": [732, 534, 337, 151], "600 K": [810, 611, 413, 218], "900 K": [857, 658, 460, 264]}, "seebeck_coefficient_by_axis_microvolt_per_K": {"a": {"300 K": [766, 568, 370, 183], "600 K": [891, 693, 495, 304], "900 K": [943, 744, 546, 350]}, "b": {"300 K": [779, 580, 382, 187], "600 K": [852, 654, 455, 259], "900 K": [900, 701, 503, 306]}, "c": {"300 K": [759, 560, 362, 164], "600 K": [814, 615, 417, 219], "900 K": [855, 657, 459, 261]}}, "conductivity_over_relaxation_time_1e18_per_ohm_m_s": {"300 K": [0.0062, 0.062, 0.61, 5.5], "600 K": [0.0043, 0.043, 0.43, 4.0], "900 K": [0.0034, 0.034, 0.34, 3.3]}, "conductivity_over_relaxation_time_by_axis_1e18_per_ohm_m_s": {"a": {"300 K": [0.0024, 0.024, 0.23, 2.1], "600 K": [0.002, 0.02, 0.2, 2.0], "900 K": [0.0021, 0.021, 0.21, 2.1]}, "b": {"300 K": [0.0054, 0.054, 0.53, 5.0], "600 K": [0.0042, 0.042, 0.42, 4.0], "900 K": [0.0035, 0.035, 0.35, 3.5]}, "c": {"300 K": [0.011, 0.11, 1.1, 9.6], "600 K": [0.0066, 0.066, 0.66, 6.1], "900 K": [0.0046, 0.046, 0.46, 4.3]}}, "fermi_level_below_the_valence_band_top_eV": {"300 K": [-0.18, -0.12, -0.06, 0.01], "600 K": [-0.41, -0.29, -0.17, -0.04], "900 K": [-0.65, -0.47, -0.3, -0.11]}, "conductivity_mass_in_electron_masses": {"300 K": [4.6, 4.6, 4.6, 5.1], "600 K": [6.6, 6.6, 6.6, 7.0], "900 K": [8.2, 8.2, 8.2, 8.5]}, "seebeck_mass_in_electron_masses": {"300 K": [8.2, 8.2, 8.2, 7.6], "600 K": [7.2, 7.2, 7.2, 7.1], "900 K": [7.1, 7.1, 7.1, 7.1]}, "highest_power_factor_over_relaxation_time_1e10_W_per_m_K2_s": {"300 K": 17, "600 K": 24, "900 K": 29}, "doping_at_that_power_factor_per_cm3": {"300 K": 9e+20, "600 K": 1e+21, "900 K": 1e+21}, "seebeck_coefficient_at_that_power_factor_microvolt_per_K": {"300 K": 183, "600 K": 246, "900 K": 296}, "gap_of_these_bands_eV": 4.06}, "structure": {"cell": {"a": 9.115, "b": 2.984, "c": 10.565}, "sites": [["Ca", "4c", 0.2426, 0.25, 0.1547], ["Ga", "4c", 0.0645, 0.25, 0.3885], ["Ga", "4c", 0.0821, 0.25, 0.8959], ["O", "4c", 0.0818, 0.25, 0.5721], ["O", "4c", 0.2958, 0.25, 0.8394], ["O", "4c", 0.3824, 0.25, 0.5222], ["O", "4c", 0.4732, 0.25, 0.2836]], "relaxed_in": "r²SCAN", "starting_structure": "a calculated one from the Materials Project"}, "ground_state": {"method": "r²SCAN", "program": "dft", "energy_above_hull_meV_per_atom": 8, "magnetic_order": "none"}, "notes_on_the_results": {"notes": ["The bands have a gap of 4.06 eV, against a gap of 4.06 eV without spin–orbit coupling.", "Within 0.3 eV of their top, the valence bands have maxima at a point near k = (0.5, 0.15, 0.5) (2 valleys, shared by 2 bands), at a point near k = (0, 0.12, 0.31) (4 valleys, 0.12 eV lower), at a point near k = (0, 0.17, 0.5) (2 valleys, 0.16 eV lower), at the zone-boundary point k = (0, 0, 0.5) (one valley, shared by 2 bands, 0.18 eV lower) and further off at other points. Here k is in the reciprocal axes of the conventional cell. Valleys with a barrier of under 15 meV between them count as one. Where two bands cross, the interpolation can make the crossing look like a valley.", "The sums count the calculated bands' states within 1.2 eV of the band edges, with BoltzTraP2's limit on the Fermi function's argument (fd._FD_XMAX) set to 60. For the second set, our script finds the mean squared velocity at each energy in bins of 0.005 meV, on up to eight randomly shifted k-meshes.", "BoltzTraP2 interpolated the bands from 331 k-points that symmetry leaves distinct, and misses further points near the edges by about 1 meV. The crystal's lattice planes lie up to 10.6 Å apart, so each k-point near a band edge was put on a line of 12 across the zone, at right angles to those planes. As a check, the sums were repeated with lines of half as many, and with a Fourier series that is smoother from one line to the next, each time with other random shifts. That changes the given tables of Seebeck coefficients and conductivities by 3% or less, with a coefficient's size taken as at least 86 μV/K and at most 500.", "The highest power factor is sought among the dopings of 10¹⁷ to 10²¹ per cm³ that give the coefficient the carriers' own sign, and leave the Fermi level within 0.5 eV of the gap. At 600 and 900 K it is still rising at one of those limits.", "The remaining notes are on the crystal's structure and ground state.", "The crystal lies 8 meV per atom above another structure of this formula, a measured one (COD 2002270) in space group Pna2_1."]}, "run_times": {"this_property": ["r²SCAN+SOC single point with band energies, 5 runs (28 atoms, 40 k-points): from 49 s (bands at 27 k-points) to 6.0 min (bands at 108 k-points) on 16 vCPUs, summing to 11 min.", "BoltzTraP2, band interpolation and Boltzmann transport, 3 runs (28 atoms, 24 bands): from 30 s to 35 s (both of those: 331 irreducible k-points) on 4 vCPUs (AMD EPYC), summing to 95 s.", "BoltzTraP2, band interpolation and search for valleys (28 atoms, 24 bands, 120 irreducible k-points): 3 s on 4 vCPUs (Intel Xeon).", "Together these used 2.9 vCPU-hours."]}}